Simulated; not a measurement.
{"formula": "CaLa3Sn2", "space_group": "Ibam", "property": "Mössbauer parameters", "of": {"nucleus": "119Sn"}, "method": {"name": "r²SCAN", "program": "dft", "known_error": "In our tests its isomer shifts missed 27 measured ones by 0.12 mm/s on average, and its splittings were typically a quarter off, and too large for tin(II)."}, "notes": ["The parameters are for atoms at rest. Velocities are for the γ ray of 23.87 keV. The splitting has the sign of eQVzz, for the excited level's tabulated quadrupole moment Q of −132 mb (Stone, IAEA, INDC(NDS)-0833, 2021).", "The hyperfine field rests on the calculated magnetic order, leaves out its orbital and dipolar parts, and isn't given as a value. At Sb in Pd₂MnSb it was 15% too large (Phys. Rev. C 13, OSTI 7362589).", "The isomer shift is against CaSnO₃ or SnO₂, from the density at the nucleus by a straight line that is fitted to the measured shifts of 27 sites. How well it ranks similar crystals hasn't been tested.", "Spin–orbit coupling is left out, which can move the gradients at and beside Sn. In our tests it moved some heavy elements' by next to nothing, and Bi's in Bi₂Se₃ by over half.", "The gradients are those of the magnetic state, whose order, uneven filling of the orbitals or slight distortion can give a site a gradient or an asymmetry that the structure's symmetry forbids.", "The remaining notes are on the crystal's structure and ground state.", "r²SCAN can give a metal moments that are too large, or that the real one lacks, and can choose the wrong order."], "values": {"sites": {"Sn": {"isomer_shift_mm_per_s": 1.84, "quadrupole_splitting_mm_per_s": -0.31, "Vzz_1e21_V_per_m2": 3.7, "asymmetry": 0.15, "Vzz_axis": "at 53° to its shortest bond (to La)", "contact_hyperfine_field_T": null}}}, "structure": {"cell": {"a": 6.824, "b": 17.801, "c": 6.723}, "sites": [["Ca", "4a", 0, 0, 0.25], ["La", "4b", 0.5, 0, 0.25], ["La", "8j", 0.2493, 0.3194, 0], ["Sn", "8j", 0.2462, 0.132, 0]], "relaxed_in": "r²SCAN", "starting_structure": "a calculated one from the Alexandria database"}, "ground_state": {"method": "r²SCAN", "program": "dft", "energy_above_hull_meV_per_atom": 18, "magnetic_order": "ferromagnetic"}, "notes_on_the_results": {"notes": ["At Sn the calculation gives a contact hyperfine field of +0.3 T, counted as positive along the crystal's net spin moment.", "By Löwdin's projections, Sn's valence shell holds 1.40 s and 3.28 p electrons, of which the p orbital along the axis of Vzz holds 1.10 electrons, and the two across it 1.09 each on average. These counts move charge from anions to cations, so they compare only between sites with like neighbours, and to about 0.03 electron. In our tests an imbalance of under 0.2 electron followed the gradient poorly. In a few test crystals an s electron was worth about +3.6 mm/s of shift, and a p electron −0.4."]}, "run_times": {"this_property": ["r²SCAN single point with electric field gradients, 2 runs (12 atoms, spin-polarised): 22 s (240 k-points) and 42 s (480 k-points) on 16 vCPUs (AMD EPYC).", "r²SCAN single point (12 atoms, 240 k-points, spin-polarised): 92 s on 16 vCPUs (Intel Xeon).", "Together these used 42 vCPU-minutes."]}}